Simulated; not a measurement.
{"formula": "K2MgBe2Se4", "space_group": "C2/m", "property": "relaxed structure and formation energy", "method": {"name": "r²SCAN", "program": "dft", "known_error": "On compounds other than oxides and halides in our tests, it missed measured formation enthalpies by 0.06 eV per atom and volumes by 1.6% on average. Its competing phases and elements may have used any of our builds. Put on one zero, their energies agreed within 0.13 meV per atom in nine of ten, but about one magnetic run in fifty ended in another state."}, "notes": ["A learned potential took the relaxation's first steps, and DFT finished it. No distortion of lower symmetry was looked for, except any that an order of spins or orbitals brings, so the crystal may be unstable against one.", "The hull is built from a list of measured and predicted phases of these elements, in the same method. Most of those were relaxed by a learned potential and then loosely by DFT, which in a few left the potential's cell as it was.", "A label such as Se1 counts that element's sites, in the structure's order.", "The formation energy is relative to bcc K, hcp Mg, hcp Be and trigonal Se.", "Our list of phases has no other structure of this formula, so none was compared.", "The gap in r²SCAN is typically 20 to 30% too narrow, by our tests."], "structure": {"cell": {"a": 14.907, "b": 3.819, "c": 7.64, "beta": 109.24}, "sites": [["K", "4i", 0.125, 0, 0.5353], ["Mg", "2a", 0, 0, 0], ["Be", "4i", 0.3251, 0, 0.0233], ["Se", "4i", 0.208, 0, 0.1618], ["Se", "4i", 0.4704, 0, 0.2185]], "relaxed_in": "r²SCAN", "before_relaxation": {"source": "a calculated one from the Alexandria database", "space_group": "C2/m", "cell": {"a": 15.059, "b": 3.836, "c": 7.704, "beta": 109.12}, "sites": [["K", "4i", 0.1254, 0, 0.5352], ["Mg", "2a", 0, 0, 0], ["Be", "4i", 0.3248, 0, 0.0232], ["Se", "4i", 0.2082, 0, 0.1604], ["Se", "4i", 0.4698, 0, 0.2177]]}}, "values": {"formation_energy_eV_per_atom": -1.225, "energy_above_hull_meV_per_atom": 16, "cohesive_energy_eV_per_atom": 3.57, "band_gap_eV": 3.31, "gap_is_direct": true, "least_direct_gap_eV": 3.31, "density_g_per_cm3": 3.53, "volume_Å3_per_atom": 22.82, "magnetic_order": "none", "dimensions_of_bonding": 3, "is_polar": false, "nearest_neighbours_Å": {"Be–Se": 2.19, "Mg–Se": 2.67, "K–Se": 3.31}, "neighbours": {"K": "7 Se at 3.31 to 3.46 Å", "Mg": "6 Se (4 at 2.67 and 2 at 2.94 Å) [MgSe₆ octahedron, uneven bonds, angles 84 to 96°]", "Be": "4 Se (1 at 2.19, 1 at 2.32 and 2 at 2.33 Å) [BeSe₄ tetrahedron, angles 104 to 114°]", "Se1": "3 Be (1 at 2.32 and 2 at 2.33 Å), 1 Mg at 2.94 Å and 3 K (2 at 3.38 and 1 at 3.46 Å)", "Se2": "1 Be at 2.19 Å, 2 Mg at 2.67 Å and 4 K (2 at 3.31 and 2 at 3.34 Å)"}, "shortest_distances_of_other_pairs_Å": {"Be–Be": 2.87, "Mg–Be": 3.28, "K–K": 3.59, "K–Be": 3.73, "Mg–Mg": 3.82, "K–Mg": 3.9}, "lowest_mixture_of_other_formulas": [{"formula": "K2Be3Se4", "space_group": "P2/c", "share_of_atoms": 0.667, "formation_energy_eV_per_atom": -1.12, "structure_is_by_analogy": true}, {"formula": "K2Mg3Se4", "space_group": "Pnma", "share_of_atoms": 0.333, "formation_energy_eV_per_atom": -1.48, "structure_is_by_analogy": true}], "energy_above_that_mixture_meV_per_atom": 16}, "notes_on_the_results": {"notes": ["Through its 6 Se, Mg shares edges with 2 Mg and 4 Be, and corners with 2 Be. Through its 4 Se, Be shares edges with 2 Mg and 2 Be, and corners with 1 Mg and 2 Be (Be–Se–Be 110°). That count leaves out K.", "No moments survive from a start with parallel spins.", "The band gap is direct, at Γ. The conduction bands are as low at the zone-boundary point k = (0, 0, 0.5), to within 0.01 eV. Here k is in the reciprocal axes of the conventional cell."]}, "run_times": {"relaxation_and_ground_state": ["The learned potential PET-MAD, first guess at the structure, which DFT may not use (9 atoms): 10 s on 4 vCPUs (AMD EPYC).", "r²SCAN single point, 2 runs (9 atoms): 24 s (48 k-points, spin-polarised) and 26 s (200 k-points) on 4 vCPUs (Intel Xeon).", "r²SCAN relaxation (9 atoms, 48 k-points, 5 steps): 22 s on 4 vCPUs (Intel Xeon).", "r²SCAN single point with band energies, 2 runs (9 atoms, 48 k-points): 13 s (bands at 10 k-points) and 25 s (bands at 86 k-points) on 4 vCPUs (Intel Xeon).", "Together these used 8.0 vCPU-minutes."]}}